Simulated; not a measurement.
{"series": "Exchange of hydroxide, oxide or water for H₂O₂, to give M(VI) with 2 × peroxide, at a net charge of −1", "what_changes": "the element M", "about": "These values are gathered from the members' own records, and the series may have further members that aren't given here. A pair of members is compared in the methods that have both. The methods disagree on it if two put it in opposite orders, each by more than any stated margin, and it's otherwise too close to tell if one is within that margin. Signs are counted likewise. A percentage is null where the mean size is within the margin. Agreement between methods doesn't show that they're right.", "quantities": [{"quantity": "log₁₀ K of exchange, with 12 outer waters", "methods_and_checks": ["Single points in def2-TZVPD and SMD water, with any CCSD(T) in a local approximation (DLPNO) and near its basis limit, on B3LYP-D4's structures and vibrations of the lowest forms that a learned potential proposed, at 25 °C. Any CCSD(T) has ωB97M-V's outer waters. All methods share their arrangements, which scatter by about 6 kJ/mol a solute, so small differences between members may be chance. We found too few measured constants of this sort to check it. As a rough guide, this is the check of our binding constants. Against 553 binding constants that were measured, or follow from measured constants, ωB97M-V's values with 12 outer waters were 2.5 powers of ten off on average (50% of their mean size), with a mean error of +1.8.", {"for": ["Cr", "W"], "about": "The local approximation can err more for a metal's oxo ions than for other species. On seven such reactions it was within 0.04 eV of canonical CCSD(T) for four, and off by 1.0, 2.2 and 2.3 powers of ten for the rest, the last being for HMnO₄'s pKa with no outer waters, which it puts at −2.0 against the canonical −4.3 (about 50% off)."}], "members": [{"member": "Cr", "note": "[CrO₂(O₂)(OH)]⁻ + H₂O₂ ⇌ [CrO(O₂)₂(OH)]⁻ + H₂O. Its record lists a doubt.", "ωB97M-V": 5.2, "PBE0-D3(BJ)": 5.6, "r²SCAN-D4": 5.6, "CCSD(T)": 5.9}, {"member": "Mo", "note": "[MoO₂(O₂)(OH)]⁻ + H₂O₂ ⇌ [MoO(O₂)₂(OH)(H₂O)]⁻.", "ωB97M-V": 5.3, "PBE0-D3(BJ)": 2.4, "r²SCAN-D4": 5.4}, {"member": "Te", "note": "[TeO(HO₂)(OH)₄]⁻ + H₂O₂ ⇌ [TeO(HO₂)₂(OH)₃]⁻ + H₂O.", "ωB97M-V": 1.4, "PBE0-D3(BJ)": 1.9, "r²SCAN-D4": 2.6, "CCSD(T)": 2.0}, {"member": "W", "note": "[WO₂(O₂)(OH)]⁻ + H₂O₂ ⇌ [WO(O₂)₂(OH)(H₂O)]⁻.", "ωB97M-V": 9.3, "PBE0-D3(BJ)": 4.9, "r²SCAN-D4": 7.9, "CCSD(T)": 9.4}], "agreement": {"margin": 0.5, "all methods": {"on_each_member's_sign": {"agree": 4, "disagree": 0}, "on_each_pair's_order": {"agree": 3, "disagree": 1, "too_close_to_tell": 2}}, "PBE0-D3(BJ) against ωB97M-V": {"on_each_member's_sign": {"agree": 4, "disagree": 0}, "on_each_pair's_order": {"agree": 3, "disagree": 1, "too_close_to_tell": 2}, "mean_difference": -1.6, "mean_absolute_difference_as_percent_of_the_mean_size": 38.7, "mean_absolute_difference_in_changes_between_members_as_percent_of_their_mean_size": 75.6}, "r²SCAN-D4 against ωB97M-V": {"on_each_member's_sign": {"agree": 4, "disagree": 0}, "on_each_pair's_order": {"agree": 5, "disagree": 0, "too_close_to_tell": 1}, "mean_difference": 0.075, "mean_absolute_difference_as_percent_of_the_mean_size": 14.6, "mean_absolute_difference_in_changes_between_members_as_percent_of_their_mean_size": 34.0}, "CCSD(T) against ωB97M-V": {"on_each_member's_sign": {"agree": 3, "disagree": 0}, "on_each_pair's_order": {"agree": 3, "disagree": 0}, "mean_difference": 0.467, "mean_absolute_difference_as_percent_of_the_mean_size": 8.8, "mean_absolute_difference_in_changes_between_members_as_percent_of_their_mean_size": 7.6}}}, {"quantity": "log₁₀ K of exchange, with no outer waters", "methods_and_checks": ["Single points in def2-TZVPD and SMD water, with any CCSD(T) in a local approximation (DLPNO) and near its basis limit, on B3LYP-D4's structures and vibrations of the lowest forms that a learned potential proposed, at 25 °C. Each species' form was chosen by ωB97M-V, allowing for outer waters, and so needn't be its lowest without them, or in another method. We found too few measured constants of this sort to check it. As a rough guide, this is the check of our binding constants. Against 553 binding constants that were measured, or follow from measured constants, ωB97M-V's values with no outer waters were 9.3 powers of ten off on average (185% of their mean size), with a mean error of +9.3.", {"for": ["Cr", "Mo", "W"], "about": "The local approximation can err more for a metal's oxo ions than for other species. On seven such reactions it was within 0.04 eV of canonical CCSD(T) for four, and off by 1.0, 2.2 and 2.3 powers of ten for the rest, the last being for HMnO₄'s pKa with no outer waters, which it puts at −2.0 against the canonical −4.3 (about 50% off)."}], "members": [{"member": "Cr", "note": "[CrO₂(O₂)(OH)]⁻ + H₂O₂ ⇌ [CrO(O₂)₂(OH)]⁻ + H₂O. Its record lists a doubt.", "ωB97M-V": 2.7, "PBE0-D3(BJ)": 2.5, "r²SCAN-D4": 4.0, "LC-ωPBE-D3(BJ)": 3.0, "CCSD(T)": 3.4}, {"member": "Mo", "note": "[MoO₂(O₂)(OH)]⁻ + H₂O₂ ⇌ [MoO(O₂)₂(OH)]⁻ + H₂O.", "ωB97M-V": 4.5, "PBE0-D3(BJ)": 4.6, "r²SCAN-D4": 6.3, "LC-ωPBE-D3(BJ)": 4.6, "CCSD(T)": 5.4}, {"member": "Te", "note": "[TeO(HO₂)(OH)₄]⁻ + H₂O₂ ⇌ [TeO(HO₂)₂(OH)₃]⁻ + H₂O.", "ωB97M-V": -0.6, "PBE0-D3(BJ)": 0.0, "r²SCAN-D4": 1.1, "LC-ωPBE-D3(BJ)": -0.9, "CCSD(T)": 0.1}, {"member": "W", "note": "[WO₂(O₂)(OH)]⁻ + H₂O₂ ⇌ [WO(O₂)₂(OH)(H₂O)]⁻.", "ωB97M-V": 5.1, "PBE0-D3(BJ)": 3.7, "r²SCAN-D4": 6.8, "LC-ωPBE-D3(BJ)": 4.1, "CCSD(T)": 5.2}], "agreement": {"margin": 0.5, "all methods": {"on_each_member's_sign": {"agree": 3, "disagree": 1}, "on_each_pair's_order": {"agree": 5, "disagree": 1}}, "PBE0-D3(BJ) against ωB97M-V": {"on_each_member's_sign": {"agree": 3, "disagree": 0, "too_close_to_tell": 1}, "on_each_pair's_order": {"agree": 5, "disagree": 1}, "mean_difference": -0.225, "mean_absolute_difference_as_percent_of_the_mean_size": 17.8, "mean_absolute_difference_in_changes_between_members_as_percent_of_their_mean_size": 33.3}, "r²SCAN-D4 against ωB97M-V": {"on_each_member's_sign": {"agree": 3, "disagree": 1}, "on_each_pair's_order": {"agree": 5, "disagree": 0, "too_close_to_tell": 1}, "mean_difference": 1.62, "mean_absolute_difference_as_percent_of_the_mean_size": 50.4, "mean_absolute_difference_in_changes_between_members_as_percent_of_their_mean_size": 7.9}, "LC-ωPBE-D3(BJ) against ωB97M-V": {"on_each_member's_sign": {"agree": 4, "disagree": 0}, "on_each_pair's_order": {"agree": 5, "disagree": 0, "too_close_to_tell": 1}, "mean_difference": -0.225, "mean_absolute_difference_as_percent_of_the_mean_size": 13.2, "mean_absolute_difference_in_changes_between_members_as_percent_of_their_mean_size": 22.8}, "CCSD(T) against ωB97M-V": {"on_each_member's_sign": {"agree": 3, "disagree": 0, "too_close_to_tell": 1}, "on_each_pair's_order": {"agree": 5, "disagree": 0, "too_close_to_tell": 1}, "mean_difference": 0.6, "mean_absolute_difference_as_percent_of_the_mean_size": 18.6, "mean_absolute_difference_in_changes_between_members_as_percent_of_their_mean_size": 12.7}}}, {"quantity": "the product's shortest bond from the centre to that ligand, in Å", "methods_and_checks": ["B3LYP-D4 in C-PCM water, with no outer waters. Each species' form was chosen by ωB97M-V, allowing for outer waters, and so needn't be its lowest without them, or in another method."], "members": [{"member": "Cr", "note": "In [CrO(O₂)₂(OH)]⁻.", "B3LYP-D4": 1.826}, {"member": "Mo", "note": "In [MoO(O₂)₂(OH)]⁻.", "B3LYP-D4": 1.944}, {"member": "Te", "note": "In [TeO(HO₂)₂(OH)₃]⁻.", "B3LYP-D4": 2.074}, {"member": "W", "note": "In [WO(O₂)₂(OH)(H₂O)]⁻.", "B3LYP-D4": 1.963}]}]}